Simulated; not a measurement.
{"formula": "Tm2YbS4", "space_group": "Pnma", "property": "magnetic ground state among collinear orders", "method": {"name": "r²SCAN", "program": "our DFT code", "known_error": "On compounds of Ce, Yb and the actinides in our tests, it told rightly whether a magnet has a net moment or is an antiferromagnet in 29 of 41, and gave moments to 30 of 43 that have no magnetic order."}, "notes": ["The moments are spins alone, and a site's is that within a sphere whose radius is about 0.4 of its atom's shortest bond.", "The values with spin–orbit coupling rest on a further run, with no atom moved and the spins started along c. All the others leave it out. That run, and the one without it on the same k-points, are VASP's in r²SCAN, since our DFT code can't add it with our PAW files that hold 4f electrons in the core. VASP's hold them there too.", "Tm is calculated as trivalent, with its 4f electrons held in the core, so their moment and levels are left out. Its PAW file is pslibrary's, regenerated with an added f projector that was set by agreement with VASP.", "r²SCAN binds trivalent Yb too weakly, by about 0.6 eV for each Yb atom beyond its usual error, and divalent YbCl₂ by 0.4, in our tests against measurement.", "This is the lowest state found from two collinear starts.", "The ground state's values with spin–orbit coupling are our DFT code's without it, plus the changes that VASP finds in r²SCAN, since our DFT code can't add it with our PAW files that hold 4f electrons in the core."], "caution": "Some of these results are doubtful; see the notes after them.", "values": {"magnetic_order_without_the_4f_moments_of_Tm": "ferromagnetic", "kind_of_order_is_decided_in_this_method": false, "net_moment_without_the_4f_moments_of_Tm_μB_per_formula_unit": 0.06, "magnetisation_without_the_4f_moments_of_Tm_T": 0.004, "site_moments_without_the_4f_moments_of_Tm_μB": {"Yb": 0.07}, "spin_polarisation_at_fermi_level_percent_without_the_4f_moments_of_Tm": -81, "with_spin_orbit": {"net_spin_moment_without_the_4f_moments_of_Tm_μB_per_formula_unit": 0.02}, "without_it_on_the_same_k_points": {"net_spin_moment_without_the_4f_moments_of_Tm_μB_per_formula_unit": 0.05}}, "structure": {"cell": {"a": 12.743, "b": 3.817, "c": 12.891}, "sites": [["Tm", "4c", 0.1083, 0.25, 0.0813], ["Tm", "4c", 0.1465, 0.25, 0.7017], ["Yb", "4c", 0.3692, 0.25, 0.9163], ["S", "4c", 0.0331, 0.25, 0.8811], ["S", "4c", 0.2164, 0.25, 0.2632], ["S", "4c", 0.2555, 0.25, 0.5237], ["S", "4c", 0.4714, 0.25, 0.1161]], "relaxed_in": "r²SCAN", "starting_structure": "a calculated one from the Materials Project"}, "ground_state": {"method": "r²SCAN", "program": "our DFT code", "energy_above_hull_meV_per_atom": 0}, "notes_on_the_results": {"notes": ["The polarisation is averaged over about 0.1 eV, and is negative since it favours the minority spin.", "The magnetic order is undecided, since no order with opposed spins was tried. The values are for parallel spins. DFT often gives a metal weak moments, outside its 4f shells, that the real one lacks, so this one's may not be real. In the real crystal, ordered 4f spins can induce such weak moments, and set their order.", "r²SCAN puts ytterbium's filled 4f states too high, which often closes a gap, and then makes its magnetic order and spin polarisation unreliable. In that functional the crystal's electrons nearly fill whole bands, so the real one may well be a semiconductor.", "Spin–orbit coupling takes the ground state's density of states at the Fermi level from 0.34 to 0.65 per eV per atom. So large a change may come from a sharp peak, and is then unreliable.", "The moments vanish in a run with spin–orbit coupling, so the magnetic order that is given may exist only without it.", "Its moment on Yb probably comes from its 4f states lying too high, since divalent Yb has none."]}}